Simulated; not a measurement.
{"material": "amorphous SiO₂/largely crystalline HfO₂ with an oxide layer of Sn", "family": "dipole layers between amorphous silica and largely crystalline hafnia", "design": {"dopant": "Sn", "codopant": null, "share": 50}, "added_cations_1e14_per_cm2": {"Sn": 7.26}, "method": "Learned potentials made this structure. NEP89 quenched the two films, and PET-MAD relaxed them, and then, with every mass set to 25 u, melted the middle of the stack at 5000 K, held it at 3200 K for 4.5 ps, cooled it to 1400 K in 9 ps and then to 100 K, and relaxed it. r²SCAN at 500 eV (PAW, Γ point, dipole correction) then relaxed it for up to 12 steps, towards 0.12 eV/Å. Atoms tagged 0 stayed where the potentials put them, and those tagged 2 moved as one body. The undoped stacks' and crystalline oxides' values were calculated beforehand in the DFT code, with the same PAW files. A threshold shift is the vacuum step of a blank, which is the same stack with a layer of HfO₂, less this stack's.", "check_against_measurements": "This method missed its check: for six elements, differences between mean shifts were 0.32 V off, where 0.25 was allowed and predicting no change gives 0.44. That supports a large change's direction, and not its size. The other quantities are unchecked. No measured shift was compared for Sn.", "limits": "There is no silicon channel, gate metal or fixed charge, and the layer was put at the interface by hand. The potentials have no explicit long-range electrostatics. PET-MAD's energies favour large dipoles more than r²SCAN's do, so it probably exaggerates differences between layers. The slab's free faces can set its gap. The melt's height is fixed by an assumed volume for each oxide, which the added thickness mostly repeats.", "note": "This is one small glass. Its step scatters from glass to glass by 0.6 to 1.2 V, depending on the layer, so only the mean of many is a prediction. A state's shares are as the DFT code divides it among the atoms, and another division would give other shares.", "zero_of_the_shifts": "The blank only adds HfO₂ to HfO₂, which should shift nothing, yet its vacuum step lies 0.26 ± 0.05 V from that of the stack with no layer, for an unknown cause. So the zero of these shifts is unsure by about that much, and those from the blank were mostly more negative than the measured ones. This layer's mean shift is negative from the blank and positive from the stack with no layer, so the calculation doesn't show which way it moves a threshold.", "threshold_shift_of_all_cells_V": {"mean": -0.005, "standard_error": 0.066, "cells": 121, "mean_from_the_stack_with_no_layer": 0.246}, "r2SCAN": {"vacuum_step_hafnia_less_silica_eV": -0.801, "slab_gap_eV": 2.16, "highest_filled_state_shares": {"O": 0.95, "Si": 0.0, "Hf": 0.05, "Sn": 0.0}, "lowest_empty_state_shares": {"O": 0.57, "Si": 0.04, "Hf": 0.02, "Sn": 0.38}, "threshold_shift_V": -0.115, "largest_force_left_eV_per_angstrom": 2.461, "dopants": {"Sn": {"effective_coordination_number": 4.59, "oxygen_bond_angstrom": 2.004, "share_of_its_oxygens_on_Si": 0.43, "share_of_its_oxygens_on_Hf": 0.46}}, "Si_O_Si_bridges": 41, "oxygens_on_one_Si": 14, "O_O_bonds": 0}, "structure_from_the_learned_potentials": {"cell_angstrom": [10.5, 10.5, 30.0], "elements": "O O O O O O O O O O Si O O Si O Si O Si Si Si O O Si O Si Si O O O O O O O O O Si Si Si Si O O O O Si Si Si Si O O O O O O Si O Si Si Si O Si Si O O O Si O O O O O O O O O Hf O O Hf O O O O Hf Hf O Hf Hf O O O O O O O Hf Hf Hf O O O Hf O O O O Hf O O O O O Hf Hf O O O O Hf O O O Hf Hf O O Hf Hf O O O Hf O Hf O O Hf Hf O Hf O Hf O O O Sn O Sn Sn O O O Sn O Sn O Sn O O O O O O O O O Sn O Sn", "tags": "111111010110011001101100110001111110100000001100101011010100010101000000212212122222111121121111122112211112221212222211212122112222211111212211111111111111111111111111", "positions_angstrom": [[3.593, 4.229, 12.977], [4.384, 6.762, 13.423], [9.567, 10.27, 11.284], [1.35, 0.538, 10.271], [9.752, 4.621, 11.338], [1.102, 7.839, 18.64], [4.453, 9.65, 7.125], [0.795, 0.2, 13.252], [8.537, 1.467, 6.676], [8.446, 6.475, 13.684], [3.506, 5.745, 12.467], [7.376, 3.233, 5.364], [0.946, 4.693, 7.365], [3.714, 2.59, 12.831], [6.016, 10.498, 10.909], [6.876, 3.673, 9.287], [5.668, 2.308, 6.888], [6.156, 9.147, 11.781], [1.521, 2.12, 10.719], [7.638, 4.477, 6.404], [7.435, 4.781, 10.289], [6.969, 2.122, 9.748], [7.037, 1.801, 6.149], [3.736, 7.984, 9.184], [9.741, 3.495, 12.532], [10.428, 10.332, 9.914], [4.227, 7.091, 6.777], [0.634, 2.072, 6.957], [2.06, 8.692, 7.259], [5.227, 9.282, 13.066], [2.994, 1.764, 14.019], [4.105, 5.916, 10.911], [7.583, 8.726, 12.383], [0.361, 2.508, 11.794], [8.707, 10.473, 13.925], [10.15, 5.696, 7.389], [8.67, 7.55, 12.532], [1.544, 3.213, 7.695], [5.978, 0.838, 9.536], [6.539, 0.26, 5.772], [0.088, 8.867, 9.091], [5.784, 6.479, 8.754], [7.687, 3.846, 7.903], [4.573, 2.698, 8.014], [4.276, 8.298, 13.939], [4.814, 7.001, 9.95], [0.469, 8.68, 7.509], [9.09, 5.178, 6.264], [5.742, 7.915, 10.854], [5.279, 3.87, 8.929], [4.522, 8.577, 15.478], [10.352, 9.984, 6.733], [2.973, 2.276, 11.395], [9.871, 10.086, 12.903], [9.738, 0.863, 8.864], [8.44, 3.138, 16.802], [5.798, 6.813, 7.147], [8.891, 5.514, 10.36], [4.536, 1.378, 8.97], [9.944, 0.983, 7.263], [3.575, 8.362, 7.595], [10.064, 8.393, 12.919], [6.461, 5.6, 6.318], [0.778, 5.75, 16.097], [6.073, 9.755, 6.988], [3.614, 5.077, 16.321], [9.519, 5.755, 8.882], [6.605, 8.215, 6.836], [3.15, 3.108, 7.354], [6.627, 10.364, 8.404], [1.504, 2.949, 9.282], [10.481, 7.232, 6.992], [4.74, 1.418, 22.819], [10.204, 7.87, 20.927], [1.238, 8.14, 24.209], [1.235, 9.393, 22.626], [9.19, 7.409, 16.417], [6.487, 5.555, 23.108], [4.9, 1.156, 18.485], [1.24, 6.668, 22.821], [6.486, 4.18, 24.579], [8.234, 9.395, 22.626], [9.987, 5.557, 23.108], [4.74, 2.888, 24.21], [8.371, 5.787, 19.025], [1.515, 3.951, 20.538], [5.491, 4.752, 16.699], [10.038, 5.063, 20.96], [8.237, 6.671, 22.818], [6.436, 0.041, 20.943], [5.067, 4.545, 18.615], [1.241, 4.142, 22.629], [6.625, 8.187, 19.751], [8.11, 0.255, 19.042], [10.21, 6.549, 19.453], [1.382, 9.122, 20.418], [2.819, 1.358, 18.854], [2.989, 1.74, 24.636], [2.987, 4.181, 24.587], [3.038, 8.044, 20.682], [8.253, 9.325, 20.467], [9.983, 1.742, 24.636], [2.99, 6.992, 24.636], [6.432, 5.497, 21.056], [8.664, 2.555, 19.953], [4.922, 10.03, 16.764], [2.253, 2.681, 17.518], [6.487, 9.432, 24.584], [8.238, 1.423, 22.81], [4.738, 6.67, 22.817], [3.06, 0.093, 20.745], [9.985, 0.306, 23.109], [4.74, 4.377, 20.478], [6.486, 6.989, 24.635], [9.988, 6.991, 24.635], [4.744, 9.394, 22.624], [4.735, 4.143, 22.628], [2.987, 0.306, 23.108], [1.146, 5.06, 18.883], [4.37, 9.14, 18.437], [1.237, 1.418, 22.826], [4.668, 9.088, 20.353], [4.739, 8.139, 24.208], [9.989, 0.008, 20.889], [2.988, 9.432, 24.577], [8.238, 2.89, 24.205], [6.66, 1.634, 19.357], [1.197, 10.431, 18.742], [8.238, 4.147, 22.623], [6.492, 1.738, 24.633], [8.237, 8.14, 24.21], [9.986, 4.183, 24.58], [6.49, 0.303, 23.108], [6.209, 0.715, 15.281], [9.794, 2.733, 17.565], [8.043, 4.34, 20.496], [9.961, 1.243, 18.939], [6.293, 3.019, 20.682], [1.238, 2.891, 24.213], [6.234, 6.534, 16.802], [2.988, 5.553, 23.113], [9.983, 9.433, 24.581], [2.989, 5.299, 21.051], [3.301, 2.91, 20.167], [8.072, 0.093, 15.799], [8.283, 2.773, 12.723], [1.919, 4.525, 17.048], [6.769, 2.369, 14.027], [8.372, 4.661, 16.302], [8.787, 6.973, 11.028], [9.086, 8.331, 18.767], [2.15, 0.083, 14.735], [2.797, 8.937, 13.561], [9.571, 5.704, 15.14], [9.683, 0.05, 16.992], [1.648, 8.218, 11.908], [5.291, 2.215, 12.701], [7.094, 2.89, 17.713], [1.086, 9.087, 15.523], [8.343, 2.131, 15.495], [10.207, 4.195, 13.912], [3.141, 0.362, 16.454], [6.004, 3.811, 15.052], [1.99, 6.303, 12.452], [0.963, 2.184, 19.895], [0.126, 8.764, 17.152], [6.966, 9.315, 16.917], [7.468, 7.521, 17.869]]}, "structure_after_r2SCAN": {"cell_angstrom": [10.5, 10.5, 30.0], "elements": "O O O O O O O O O O Si O O Si O Si O Si Si Si O O Si O Si Si O O O O O O O O O Si Si Si Si O O O O Si Si Si Si O O O O O O Si O Si Si Si O Si Si O O O Si O O O O O O O O O Hf O O Hf O O O O Hf Hf O Hf Hf O O O O O O O Hf Hf Hf O O O Hf O O O O Hf O O O O O Hf Hf O O O O Hf O O O Hf Hf O O Hf Hf O O O Hf O Hf O O Hf Hf O Hf O Hf O O O Sn O Sn Sn O O O Sn O Sn O Sn O O O O O O O O O Sn O Sn", "tags": "111111010110011001101100110001111110100000001100101011010100010101000000212212122222111121121111122112211112221212222211212122112222211111212211111111111111111111111111", "positions_angstrom": [[3.606, 4.406, 12.944], [4.617, 6.915, 13.444], [9.699, 10.376, 11.187], [1.495, 0.511, 10.153], [9.887, 4.232, 10.986], [1.71, 7.998, 18.37], [4.453, 9.65, 7.125], [1.175, -0.11, 12.99], [8.537, 1.467, 6.676], [8.642, 6.7, 13.791], [3.64, 5.948, 12.543], [7.376, 3.233, 5.364], [0.946, 4.693, 7.365], [3.779, 2.771, 12.79], [6.091, 10.51, 10.928], [6.876, 3.673, 9.287], [5.668, 2.308, 6.888], [6.426, 9.138, 11.688], [1.626, 2.082, 10.684], [7.638, 4.477, 6.404], [7.439, 4.763, 10.314], [6.969, 2.122, 9.741], [7.037, 1.801, 6.149], [3.736, 7.984, 9.184], [9.834, 3.376, 12.385], [10.55, 10.353, 9.821], [4.227, 7.091, 6.777], [0.634, 2.072, 6.957], [2.06, 8.692, 7.259], [5.848, 9.189, 13.111], [2.902, 2.052, 13.977], [4.064, 6.053, 10.96], [7.915, 8.722, 12.032], [0.492, 2.282, 11.87], [9.123, 10.44, 13.863], [10.15, 5.696, 7.389], [8.859, 7.534, 12.482], [1.544, 3.213, 7.695], [5.978, 0.838, 9.536], [6.539, 0.26, 5.772], [0.088, 8.867, 9.091], [5.784, 6.479, 8.754], [7.687, 3.846, 7.903], [4.573, 2.698, 8.014], [4.802, 8.41, 14.006], [4.842, 7.062, 9.948], [0.469, 8.68, 7.509], [9.09, 5.178, 6.264], [5.84, 7.929, 10.844], [5.279, 3.87, 8.929], [4.943, 8.608, 15.528], [10.352, 9.984, 6.733], [3.062, 2.376, 11.369], [10.102, 10.112, 12.708], [9.738, 0.863, 8.864], [8.931, 3.146, 16.617], [5.798, 6.813, 7.147], [8.962, 5.342, 10.325], [4.536, 1.378, 8.97], [9.944, 0.983, 7.263], [3.575, 8.362, 7.595], [10.304, 8.378, 12.741], [6.461, 5.6, 6.318], [1.207, 5.592, 15.584], [6.073, 9.755, 6.988], [4.06, 5.528, 16.253], [9.519, 5.755, 8.882], [6.605, 8.215, 6.836], [3.15, 3.108, 7.354], [6.627, 10.364, 8.404], [1.504, 2.949, 9.282], [10.481, 7.232, 6.992], [5.371, 1.635, 22.61], [10.798, 8.085, 20.692], [1.869, 8.356, 24.0], [1.866, 9.61, 22.417], [9.824, 7.456, 16.265], [7.118, 5.772, 22.899], [5.483, 1.094, 18.428], [1.871, 6.884, 22.612], [7.117, 4.397, 24.37], [8.865, 9.612, 22.417], [10.618, 5.773, 22.9], [5.37, 3.104, 24.001], [8.96, 5.976, 18.832], [2.146, 4.188, 20.338], [5.938, 5.102, 16.508], [10.672, 5.262, 20.732], [8.868, 6.887, 22.61], [7.108, 0.204, 20.76], [5.878, 4.678, 18.395], [1.872, 4.359, 22.42], [7.266, 8.364, 19.62], [8.776, 0.393, 18.808], [10.808, 6.735, 19.242], [2.012, 9.318, 20.239], [3.384, 1.573, 18.685], [3.62, 1.957, 24.427], [3.618, 4.398, 24.378], [3.626, 8.254, 20.559], [8.918, 9.482, 20.301], [10.614, 1.958, 24.427], [3.62, 7.208, 24.428], [7.056, 5.692, 20.833], [9.272, 2.735, 19.734], [5.5, 10.051, 16.809], [2.867, 2.842, 17.234], [7.118, 9.648, 24.375], [8.869, 1.64, 22.601], [5.369, 6.887, 22.608], [3.652, 0.3, 20.489], [10.616, 0.522, 22.9], [5.373, 4.578, 20.266], [7.117, 7.206, 24.427], [10.618, 7.208, 24.426], [5.374, 9.611, 22.415], [5.366, 4.36, 22.419], [3.618, 0.522, 22.9], [1.698, 5.234, 18.613], [4.985, 8.989, 18.301], [1.868, 1.635, 22.617], [5.242, 9.29, 20.214], [5.37, 8.356, 23.999], [10.612, 0.225, 20.673], [3.619, 9.649, 24.369], [8.868, 3.106, 23.996], [7.256, 1.727, 19.254], [1.753, 10.609, 18.496], [8.868, 4.364, 22.414], [7.123, 1.955, 24.424], [8.868, 8.357, 24.001], [10.617, 4.4, 24.371], [7.121, 0.52, 22.899], [6.634, 0.781, 15.119], [10.372, 2.832, 17.264], [8.651, 4.509, 20.324], [10.57, 1.441, 18.752], [6.917, 3.203, 20.491], [1.868, 3.108, 24.004], [6.79, 6.83, 16.543], [3.619, 5.77, 22.904], [10.613, 9.649, 24.372], [3.613, 5.496, 20.808], [3.922, 3.15, 19.884], [8.524, 0.309, 15.724], [8.382, 2.648, 12.571], [2.403, 4.659, 16.773], [6.965, 2.452, 13.964], [8.709, 4.708, 16.279], [9.051, 6.715, 11.145], [9.67, 8.497, 18.531], [2.711, 0.349, 14.856], [3.476, 9.324, 13.575], [9.849, 5.716, 15.053], [10.335, 0.165, 16.633], [1.785, 8.453, 13.166], [5.316, 2.326, 12.791], [7.677, 2.629, 17.495], [1.653, 9.105, 15.226], [8.828, 2.251, 15.227], [10.227, 4.324, 13.619], [3.723, 0.504, 16.46], [6.277, 3.909, 14.96], [2.122, 6.654, 12.786], [1.596, 2.405, 19.661], [0.629, 8.874, 16.986], [7.523, 9.459, 16.796], [7.989, 7.633, 17.799]]}, "run_times": ["melt and quench of 2 cells with the learned potential PET-MAD, 64 runs (168 atoms): 2,210 to 6,397 s each on 4 vCPUs (AMD EPYC, Intel Xeon).", "r²SCAN relaxation, 126 runs (168 atoms): 108 to 1,826 s each on 16 vCPUs (AMD EPYC, Intel Xeon).", "HSE06 single point, 4 runs (168 atoms): 455 to 894 s each on 16 vCPUs (AMD EPYC, Intel Xeon)."]}